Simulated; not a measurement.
{"formula": "RbMn3O8", "space_group": "C2/m", "property": "effective masses", "method": {"name": "r²SCAN+U without spin–orbit coupling or phonons, as the bare bands' conductivity masses, averaged over each edge's carriers at 300 K", "program": "The DFT code and BoltzTraP2 26.3.1", "known_error": "Our tests don't cover masses that fail their checks, or that are from a gap under 0.1 eV."}, "notes": ["Values are capped at 50 mₑ. A heavier mass is only rough, and the interpolation's noise can make it far too light.", "The magnetic cell is 4 times as large as the crystal's primitive cell. That folds the bands, so the next band can be the same one, brought from another wavevector.", "These masses can depend strongly on the U, and with the same U two codes differed by a quarter in one of our tests. Real carriers in such a crystal may hop as small polarons, which are left out.", "The remaining notes are on the crystal's structure and ground state.", "In our tests on oxides, the gap in r²SCAN with a U missed measured ones by 0.5 eV on average, and was about as often too wide as too narrow.", "r²SCAN+U can choose the wrong magnetic order, or give one to a crystal that really has none."], "caution": "Some of these results are doubtful; see the notes after them.", "structure": {"cell": {"a": 8.045, "b": 5.423, "c": 8.048, "beta": 99.07}, "sites": [["Rb", "2a", 0, 0, 0], ["Mn", "2c", 0, 0, 0.5], ["Mn", "4i", 0.3921, 0, 0.6912], ["O", "4i", 0.2355, 0, 0.5257], ["O", "4i", 0.3244, 0, 0.8675], ["O", "8j", -0.0078, 0.2458, 0.3267]], "relaxed_in": "r²SCAN+U (U = 1.7 eV on Mn)", "starting_structure": "a guess, made by putting other elements into another crystal's structure, and relaxing or resizing it with learned potentials"}, "values": {"electron_mass_mₑ": null, "hole_mass_mₑ": null}, "ground_state": {"method": "r²SCAN+U", "program": "dft", "energy_above_hull_meV_per_atom": 218, "magnetic_order": "antiferromagnetic", "kind_of_order_is_decided_in_this_method": false}, "notes_on_the_results": {"notes": ["Carrier masses, by BoltzTraP2 on the DFT code's bands in r²SCAN+U without spin–orbit coupling, whose gap is 0.09 eV. They are averaged over the carriers in all of a band edge's valleys at 300 K, with one relaxation time. The figures in these notes are only a guide, and aren't given as values.", "Electrons: 4.43 mₑ at 16° from [10−1], 25.4 along b and 160 at 16° from [101], with a harmonic mean of 11.0. Their density-of-states mass, with all bands and valleys, is 7.98 mₑ. At the edge's own wavevector, the next band of its spin lies 0.20 eV higher. Among the states within 0.1 eV of the edge, that vertical distance falls to zero.", "Holes: 2.72 mₑ along b, 7.67 at 16° from [10−1] and 670 at 16° from [101], with a harmonic mean of 6.00. Their density-of-states mass, with all bands and valleys, is 7.42 mₑ. At the edge's own wavevector, the next band of its spin lies 0.09 eV lower. Among the states within 0.1 eV of the edge, that vertical distance falls to zero.", "With a gap under 0.1 eV the masses are unsure, since a slight error in the levels could close it, or change a light mass greatly.", "The remaining notes are on the crystal's structure and ground state.", "The magnetic order is undecided, since the lowest states are too close to rank with confidence.", "In its magnetic order, a distortion shifts atoms by up to 0.04 Å, which is averaged out in the structure that is given."]}, "run_times": {"this_property": ["r²SCAN+U single point with band energies, 7 runs (48 atoms, 144 k-points, spin-polarised): from 44 s (bands at 35 k-points) to 6.2 min (bands at 243 k-points) on 16 vCPUs, summing to 28 min.", "BoltzTraP2, band interpolation and Boltzmann transport (48 atoms, 14 bands, 371 irreducible k-points): 5 s on 4 vCPUs (Intel Xeon).", "Together these used 7.4 vCPU-hours."]}}